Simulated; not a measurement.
{"step": "H2O2* → OOH* + H*", "covered_by": "PhEt*, 3 in the cell, or 1.7 a nm²", "abbreviations": {"PhEt": "ethylbenzene, C8H10"}, "face": "Mo(110)", "about": "Part of a network of reactions for the thermal atomic layer deposition of Mo on itself. The slab was cut from the crystal at rev-vdW-DF2's lattice (a = 3.149 Å), and is 6.7 Å thick, with its lowest 50% of atoms held. In rev-vdW-DF2's tests of this slab with Cl, CO and an adatom, a finer k-mesh than the energies' moved an energy of adsorption by up to 0.03 eV (1.5%), a wider cell (where the site was the same) by 0.02 eV (0.8%), and more held layers by 0.02 eV (0.9%), where the percentages are of those energies' mean size. ", "method": "Plane-wave PAW DFT in our DFT code. rev-vdW-DF2 made the structures and vibrations, from starts that learned potentials proposed, and r²SCAN+rVV10, optB88-vdW and RPBE are single points on those structures. optB88-vdW is close kin to rev-vdW-DF2, so their agreement shows little. RPBE has no dispersion, so it binds large fragments too weakly, to the slab and to each other. A star marks what is adsorbed. Energies are electronic, with no zero-point energy unless they say so. PET-MAD ran with D3 dispersion. The slab is Mo100, with its lowest 50 atoms held, in a cell of 1.75 nm² by 25 Å, with a dipole correction. Its k-mesh is 2×2 shifted for structures and 3×3 for energies, which are extrapolated from a Gaussian smearing of 0.2 eV. Each energy had a search for lower electronic states. rev-vdW-DF2's also tested for a magnet, and the other methods have spin only where it found one. In a bond or a structure the slab's atoms are marked (s) and the layer's (l), and z is from the slab's highest atom under the layer alone. Atoms count as bonded within 1.22 times the sum of their covalent radii plus 0.1 Å, and hollows of different stacking aren't told apart. Wavenumbers are with the slab held still, so by the reduced mass the stretch of a bond to one of its atoms is too low, by up to about half where that atom is much the lighter. The layer is held still too, so the stretch of a heavy atom's bond to one of its light atoms can be several times too low. The layer's copies are spectators, and whatever the equation names is added to them. Every structure has that same count, which stay whole on the slab but are arranged anew, and its energy is taken against the layer alone, as its own search arranged it, which needn't be the lowest way. What is added can squeeze the spectators into the rest of a small cell, which can cost more than on a wide face at this coverage. Only a metal atom that is added, bare or in a complex, may bond to spectators, and not if one of its ligands is their like. Any other bond to one counts as another species, and so as another step. Whether such a layer would form, or last at a process's temperature, isn't tested here. Each reactant and product is at its lowest found, in a cell of its own with the whole layer.", "the_layer_alone_in_rev-vdW-DF2": {"copies_by_their_bonds": {"C to 1 Mo (×3); C to 2 Mo (×2); C to 3 Mo": 3}}, "search": "The learned potential PET-MAD began 18 scans and 40 guesses with the bonds half made, tried tops in 112 further arrangements of the spectators, and refined the lowest. DFT tried 3 of its lowest paths, and a lower one may exist. Moves between sites, of the spectators too, are taken to be faster than the step.", "known_errors": ["Against 15 barriers of small molecules on Ru, Rh, Ir and NiAl, derived from measurements (three are those of functionals that match molecular beams, one of them RPBE), the mean absolute error was 0.41 eV (46% of the mean size) in rev-vdW-DF2, 0.50 (55%) in r²SCAN+rVV10, 0.35 (39%) in optB88-vdW and 0.16 (18%) in RPBE. On average rev-vdW-DF2 put the 7 from the gas 0.56 eV (77%) too low, the 5 splittings on the surface 0.29 eV (31%) too low and the 3 recombinations 0.28 eV (22%) too high. In rev-vdW-DF2, 29 differences between them of over 0.2 eV (0.87 on average) were 58% off, and 86% had the right sign. So rev-vdW-DF2 missed our pass mark (0.2 eV and 25%, with differences under 50% off and 85% right in sign). RPBE met it. Trends between faces are barely tested. No measured case had a halogen, a precursor or a large ligand, or was on Mo or a silicide.", "That check is of clean faces. Among spectators only two values were checked, water's binding among O on Ru and CO's barrier to burning among O on Rh (with 0.44 of a layer, against the measured 0.5), and the mean absolute error was 0.18 eV (20% of the mean size) in rev-vdW-DF2, 0.33 (37%) in r²SCAN+rVV10, 0.18 (21%) in optB88-vdW and 0.27 (30%) in RPBE. These are too few for a pass.", "A lower arrangement may exist. A fragment that is no step's reactant has seldom had such a start.", "Of 161 random states and tops on covered faces, a search twice as long from another seed found one lower by over 0.1 eV for 29 (18%), by 1.12 eV at most, and only a higher one for 25. It found one for 1 of the 2 that had none.", "In 14 random cases with no spin in the narrower cells, VASP's r²SCAN+rVV10 gave the saddles' heights over their two ends within 0.008 eV of this program's on average (1.0% of their mean size), and 0.04 eV at worst."], "outcome": "On the lowest proposed path DFT couldn't converge this step's saddle, so the barrier is only an estimate, which may be too high or too low. The top is no stationary point: DFT relaxed it with its reacting coordinates held where PET-MAD's path was highest, and with springs on any other bond within the adsorbate that was about to part. ", "in_rev-vdW-DF2": {"apart": {"H*": "H to 3 Mo"}, "at_the_top": {"bonds_to_the_slab_Å": {"O1–Mo(s)": [2.18], "H2–Mo(s)": [2.03]}, "own_bonds_Å": {"O1–O3": 1.5, "O3–H4": 0.99}, "bader_charge_e": -0.65, "bader_charges_e": {"O1": -0.58, "H2": 0.05, "O3": -0.6, "H4": 0.49}, "work_function_eV": {"the_layer_alone": 3.58, "with_it": 3.9}, "wavenumbers_cm-1": "1239i 28 89 159 197 331 401 537 724 1224 1271 3242", "to_the_nearest_spectators_Å": ["H2–C(l) 2.44", "O1–H(l) 2.49", "O3–H(l) 2.83"], "structure_Å": "O1 0.00 0.00 2.01; H2 -0.53 -0.97 1.27; O3 -0.96 0.75 2.89; H4 -1.40 1.34 2.22; Mo(s) -0.14 0.46 -0.11; C(l) -2.11 -2.61 2.15; H(l) 2.32 -0.50 2.78; H(l) 0.85 2.90 2.58"}}, "notes": ["H2O2* has no energy on this layer, as no state was found in which both stay whole, with no bond between them that would count as another species.", "OOH* has no energy on this layer, as no state was found in which both stay whole, with no bond between them that would count as another species.", "Some of the clean face's values are from a cell of another width.", "The clean face's top is no saddle."], "run_times": ["a search for a fragment's layers with the learned potential PET-MAD (226 atoms): 3,383 s on 16 vCPUs (AMD EPYC).", "anneals by molecular dynamics, and relaxations with a learned potential, and not DFT (154 atoms): 136 s on one shared H100.", "relaxations with a learned potential, and not DFT (154 atoms): 2 s on one shared H100.", "rev-vdW-DF2 relaxation of a slab in our DFT code, 5 runs (154 atoms): 233 to 524 s each on 16 vCPUs (AMD EPYC).", "a run of our DFT code that needed more memory, 2 runs (154 to 158 atoms): 186 to 280 s each on 16 vCPUs (AMD EPYC).", "rev-vdW-DF2 single point on a slab in our DFT code, with a search for lower electronic states, 2 runs (154 to 158 atoms): 259 to 292 s each on 32 vCPUs (AMD EPYC).", "a search for a fragment's poses with the learned potential PET-MAD (104 atoms): 360 s on 16 vCPUs (AMD EPYC).", "a search for a step's saddles with the learned potential PET-MAD, 2 runs (104 to 158 atoms): 4,035 to 4,040 s each on 16 vCPUs (AMD EPYC, Intel Xeon).", "a search for a fragment's poses among spectators with the learned potential PET-MAD (158 atoms): 1,042 s on 16 vCPUs (AMD EPYC).", "rev-vdW-DF2 search for a saddle and its ends in our DFT code, with the learned potential PET-MAD choosing the steps (158 atoms): 4,071 s on 16 vCPUs (AMD EPYC).", "rev-vdW-DF2 single point on a slab in our DFT code, with a search for lower electronic states, 2 runs (154 atoms): 61 to 548 s each on 16 vCPUs (AMD EPYC).", "r²SCAN+rVV10 single point on a slab in our DFT code, with a search for lower electronic states, 2 runs (154 to 158 atoms): 332 to 736 s each on 16 vCPUs (AMD EPYC, Intel Xeon).", "optB88-vdW single point on a slab in our DFT code, with a search for lower electronic states, 2 runs (154 to 158 atoms): 117 to 183 s each on 16 vCPUs (AMD EPYC, Intel Xeon).", "RPBE single point on a slab in our DFT code, with a search for lower electronic states, 2 runs (154 to 158 atoms): 88 to 134 s each on 16 vCPUs (AMD EPYC, Intel Xeon).", "rev-vdW-DF2 force constants of an adsorbate by finite differences in our DFT code (158 atoms): 1,168 s on 16 vCPUs (Intel Xeon)."]}